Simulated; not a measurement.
{"formula": "Ti4WIr3", "space_group": "I4/mmm", "property": "relaxed structure and formation energy", "method": {"name": "r²SCAN", "program": "dft", "known_error": "On alloys and other crystals with few anions or none in our tests, it missed measured formation enthalpies by 0.05 eV per atom and volumes by 1.5% on average. Its competing phases and elements may have used one too. Put on one zero, their energies agreed within 0.13 meV per atom in nine of ten, but about one magnetic run in fifty ended in another state."}, "notes": ["A learned potential took the relaxation's first steps, and DFT finished it. No distortion of lower symmetry was looked for, except any that an order of spins or orbitals brings, so the crystal may be unstable against one.", "The values with spin–orbit coupling rest on a further run, with no atom moved. All the others leave it out.", "The hull is built from a list of measured and predicted phases of these elements, in the same method. Most of those were relaxed by a learned potential and then loosely by DFT, which in a few left the potential's cell as it was.", "In our tests the cohesive energies of 22 transition metals missed by 0.4 eV per atom on average, and a compound carries its elements' errors in proportion.", "The states at the Fermi level are averaged over about 0.1 eV.", "A label such as Ir1 counts that element's sites, in the structure's order.", "The formation energy is relative to ω-Ti (lower in r²SCAN than its usual form), bcc W and fcc Ir.", "Our list of phases has no other structure of this formula, so none was compared."], "structure": {"cell": {"a": 4.414, "c": 12.306}, "sites": [["Ti", "8g", 0, 0.5, 0.1243], ["W", "2a", 0, 0, 0], ["Ir", "2b", 0, 0, 0.5], ["Ir", "4e", 0, 0, 0.2524]], "relaxed_in": "r²SCAN", "before_relaxation": {"source": "a calculated one from the Alexandria database", "space_group": "I4/mmm", "cell": {"a": 4.434, "c": 12.366}, "sites": [["Ti", "8g", 0, 0.5, 0.1244], ["W", "2a", 0, 0, 0], ["Ir", "2b", 0, 0, 0.5], ["Ir", "4e", 0, 0, 0.2511]]}}, "values": {"formation_energy_eV_per_atom": -0.798, "energy_above_hull_meV_per_atom": 0, "cohesive_energy_eV_per_atom": 6.81, "band_gap_eV": 0.0, "states_at_fermi_level_per_eV_per_atom": 0.49, "unenhanced_sommerfeld_coefficient_mJ_per_K2_per_mol_of_atoms": 1.16, "density_g_per_cm3": 13.18, "volume_Å3_per_atom": 14.99, "magnetic_order": "none", "formation_energy_with_spin_orbit_eV_per_atom": -0.79, "band_gap_with_spin_orbit_eV": 0.0, "states_at_fermi_level_with_spin_orbit_per_eV_per_atom": 0.5, "dimensions_of_bonding": 3, "is_polar": false, "nearest_neighbours_Å": {"Ti–Ir": 2.68, "Ti–W": 2.69}, "neighbours": {"Ti": "6 Ir (2 at 2.68, 2 at 2.69 and 2 at 2.71 Å), 2 W at 2.69 Å and 6 Ti (1 at 3.06, 1 at 3.09 and 4 at 3.12 Å)", "W": "8 Ti at 2.69 Å and 6 Ir (2 at 3.11 and 4 at 3.12 Å)", "Ir1": "8 Ti at 2.69 Å, 2 Ir at 3.05 Å and 4 W at 3.12 Å", "Ir2": "8 Ti (4 at 2.68 and 4 at 2.71 Å), 5 Ir (1 at 3.05 and 4 at 3.12 Å) and 1 W at 3.11 Å"}, "lowest_mixture_of_other_formulas": [{"formula": "Ti3WIr2", "space_group": "Cmmm", "share_of_atoms": 0.75, "formation_energy_eV_per_atom": -0.736, "structure_is_by_analogy": true}, {"formula": "TiIr", "space_group": "Cmmm", "share_of_atoms": 0.25, "formation_energy_eV_per_atom": -0.957, "structure_is_from": "OQMD"}], "energy_above_that_mixture_meV_per_atom": -7}, "notes_on_the_results": {"notes": ["The relaxed crystal is itself among the listed phases, one from Alexandria.", "No lower state came from starting with parallel or opposed spins. The first, coarse run had moments, which died in the relaxation."]}, "run_times": {"relaxation_and_ground_state": ["The learned potential PET-MAD, first guess at the structure, which DFT may not use (8 atoms): 12 s on 4 vCPUs (Intel Xeon).", "r²SCAN single point, 11 runs: from 4 s (8 atoms, 75 k-points, spin-polarised) to 38 s (16 atoms, 128 k-points, spin-polarised, light settings) on 4 vCPUs, summing to 3.5 min.", "r²SCAN relaxation (8 atoms, 288 k-points, spin-polarised, 7 steps): 13 s on 16 vCPUs (AMD EPYC).", "r²SCAN relaxation (8 atoms, 288 k-points, spin-polarised, 6 steps): 23 s on 4 vCPUs (AMD EPYC 9R45).", "r²SCAN single point with band energies (8 atoms, 400 k-points, bands at 172 k-points): 17 s on 16 vCPUs (Intel Xeon).", "r²SCAN single point with density of states (8 atoms, 147 k-points, 1,176-point k-mesh for the density of states): 7 s on 4 vCPUs (Intel Xeon 6975P-C).", "r²SCAN+SOC single point with density of states (8 atoms, 147 k-points, 1,176-point k-mesh for the density of states): 46 s on 4 vCPUs (Intel Xeon Platinum 8488C).", "Together these used 28 vCPU-minutes."]}}